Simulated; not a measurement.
{"formula": "Li3MnRuO6", "space_group": "C2", "property": "effective masses", "method": {"name": "r²SCAN+U without spin–orbit coupling or phonons, as the bare bands' conductivity masses, averaged over each edge's carriers at 300 K", "program": "The DFT code and BoltzTraP2 26.3.1"}, "notes": ["A carrier's mass is the harmonic mean over directions.", "The distance to the next band is the least at one k-point, among the states within 0.1 eV of the edge.", "A density-of-states mass is that of one band with both spins which would hold as many carriers.", "The moments are held in their order, which a real crystal may have lost at 300 K. Another order, even of nearly the same energy, can halve or double a heavy mass.", "These masses can depend strongly on the U, and with the same U two codes differed by a quarter in one of our tests. Real carriers in such a crystal may hop as small polarons, which are left out.", "Coordinates of k are in the reciprocal axes of the conventional cell.", "The remaining notes are on the crystal's structure and ground state.", "r²SCAN+U can choose the wrong magnetic order, or give one to a crystal that really has none."], "caution": "Some of these results are doubtful; see the notes after them.", "structure": {"cell": {"a": 4.948, "b": 8.813, "c": 5.028, "beta": 107.29}, "sites": [["Li", "2a", 0, 0, 0], ["Li", "2a", 0, 0.3191, 0], ["Li", "2b", 0, 0.1532, 0.5], ["Mn", "2b", 0, 0.4895, 0.5], ["Ru", "2b", 0, 0.8162, 0.5], ["O", "4c", 0.2227, 0.6499, 0.7147], ["O", "4c", 0.2376, 0.3402, 0.7218], ["O", "4c", 0.2519, 0.4707, 0.279]], "relaxed_in": "r²SCAN+U (U = 1.7 eV on Mn)", "starting_structure": "a calculated one from the Open Quantum Materials Database"}, "values": {"electron_mass_mₑ": 8.2, "electron_masses_by_direction_mₑ": {"along b": 6.3, "at 20° from the normal to the bc plane": 7.5, "at 20° from c": 14}, "electron_density_of_states_mass_mₑ": 9.7, "effective_density_of_conduction_states_at_300_K_per_cm3": 7.6e+20, "conduction_bottom_at": "near k = (0.3, 1, −0.25)", "distance_to_the_next_conduction_band_of_its_spin_eV": 0.02, "distance_to_the_conduction_bottom_of_the_other_spin_eV": 1.64, "hole_mass_mₑ": 4.4, "hole_masses_by_direction_mₑ": {"at 3° from [10−1]": 2.8, "at 2° from [101]": 5.8, "along b": 6.7}, "hole_density_of_states_mass_mₑ": 4.2, "effective_density_of_valence_states_at_300_K_per_cm3": 2.1e+20, "valence_top_at": "near k = (0.3, 1, −0.1)", "distance_to_the_next_valence_band_of_its_spin_eV": 0.11, "distance_to_the_valence_top_of_the_other_spin_eV": 0.73}, "ground_state": {"method": "r²SCAN+U", "program": "dft", "energy_above_hull_meV_per_atom": 35, "magnetic_order": "ferrimagnetic"}, "notes_on_the_results": {"notes": ["The gap of these bands, 1.30 eV, is well under HSE06's, 2.59, but HSE06 can overstate the gaps of such compounds, so either may be the nearer.", "The remaining notes are on the crystal's structure and ground state.", "The crystal has moments on Ru, which has no U, and in our tests on such compounds the gap in r²SCAN+U was typically a third of HSE06's.", "The ground state leaves out spin–orbit coupling, which is strong on Ru, and can change or remove the moments, and with them the order and any gap."], "on_the_method": {"known_error": "We have no test on magnets or on bands as narrow as its electrons' and holes', whose masses depend strongly on the functional and the U, and whose real carriers often hop as small polarons."}}, "run_times": {"this_property": ["r²SCAN+U single point with band energies, 5 runs (11 atoms, 450 k-points, spin-polarised): from 21 s (bands at 2 k-points) to 50 s (bands at 320 k-points) on 16 vCPUs (Intel Xeon), summing to 3.2 min.", "BoltzTraP2, band interpolation and Boltzmann transport (11 atoms, 5 bands, 402 irreducible k-points): 6 s on 4 vCPUs (AMD EPYC).", "Together these used 52 vCPU-minutes."]}}